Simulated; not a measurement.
{"formula": "Co2NiRh", "space_group": "I4/mmm", "property": "electric field gradients and quadrupole couplings", "method": {"name": "r²SCAN", "program": "our DFT code", "known_error": "In our tests on 74 crystals, none a known magnet or with a U, 83 quadrupole couplings lay typically 10% from the measured ones, but small ones can be far off, and in four salts with nearly degenerate d orbitals Fe's Mössbauer splittings were mostly 1.6 to 3 times too large."}, "notes": ["The gradients are for atoms at rest. Vzz is the tensor's principal value of largest size. A coupling is the size of eQVzz/h, for the isotope's tabulated quadrupole moment Q (Stone, IAEA, INDC(NDS)-0833, 2021).", "The gradient at Ni is less sure than the known error says. In our repeats of gradients over 0.3 × 10²¹ V/m² that passed our other checks, our DFT code's and VASP's sizes differed by over a quarter at 17 of 48 sites of Ni and 12 of 44 of Ir, against 4% of all others.", "The gradients are those of the magnetic state, whose order, uneven filling of the orbitals or slight distortion can give a site a gradient or an asymmetry that the structure's symmetry forbids. Where it makes a site's atoms differ, the largest is given. An NQR line leaves out the hyperfine field of that order, which would split it.", "The remaining notes are on the crystal's structure and ground state.", "r²SCAN puts the magnetic metals Cr, Fe and Co too low in energy beside many of their compounds, so one that has been made can seem unstable, most of all where that element is among its competing phases.", "r²SCAN can give a metal moments that are too large, or that the real one lacks, and can choose the wrong order."], "caution": "Some of these results are doubtful; see the notes after them.", "values": {"sites": {"Co": {"Vzz_1e21_V_per_m2": 0.92, "asymmetry": 0.0, "Vzz_axis": "along c", "isotope": "59Co", "quadrupole_coupling_size_MHz": 9.35, "highest_NQR_line_MHz": 2.0}, "Ni": {"Vzz_1e21_V_per_m2": 1.71, "asymmetry": 0.0, "isotope": "61Ni", "quadrupole_coupling_size_MHz": 6.7, "highest_NQR_line_MHz": 3.35}, "Rh": {"Vzz_1e21_V_per_m2": 1.26, "asymmetry": 0.0}}}, "structure": {"cell": {"a": 3.623, "c": 7.164}, "sites": [["Co", "4d", 0, 0.5, 0.25], ["Ni", "2a", 0, 0, 0], ["Rh", "2b", 0, 0, 0.5]], "relaxed_in": "r²SCAN", "starting_structure": "a calculated one from the Alexandria database"}, "ground_state": {"method": "r²SCAN", "program": "our DFT code", "energy_above_hull_meV_per_atom": 23, "magnetic_order": "ferromagnetic"}, "notes_on_the_results": {"notes": ["By Löwdin's projections, Co's d orbitals hold 7.64 electrons, and dxy + dx²−y² − (dxz + dyz)/2 − dz² is +0.07, with z along the axis of Vzz. These counts move charge from anions to cations, so they compare only between sites with like neighbours, and to about 0.03 electron. A positive imbalance makes Vzz more positive, but uneven p orbitals, which aren't counted, often outweigh it.", "At Ni and Rh, a coarser mesh of k-points may change the gradient by up to a quarter, or by 0.04 × 10²¹ V/m² where it is small.", "The remaining notes are on the crystal's structure and ground state.", "The ground state leaves out spin–orbit coupling, which is strong on Rh, and can change or remove the moments, and with them the order and any gap."]}, "run_times": {"this_property": ["Our DFT code, r²SCAN single point with electric field gradients, 2 runs (4 atoms, spin-polarised): 49 s (8,192 k-points) and 2.6 min (21,296 k-points) on 16 vCPUs (Intel Xeon).", "Our DFT code, r²SCAN single point (4 atoms, 4,500 k-points, spin-polarised): 3.3 min on 4 vCPUs (Intel Xeon).", "Together these used 68 vCPU-minutes."]}}